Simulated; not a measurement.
{"formula": "BaSr2Au4", "space_group": "I-42d", "property": "Mössbauer parameters", "of": {"nucleus": "197Au"}, "method": {"name": "r²SCAN", "program": "dft", "known_error": "Those of linear gold(I) were 11 to 38% too small, and those of square-planar gold(III) up to 1.9 mm/s off, most of all where the measured one is near zero."}, "notes": ["Spin–orbit coupling is left out, which can move the gradients at and beside Au. In our tests it moved some heavy elements' by next to nothing, and Bi's in Bi₂Se₃ by over half.", "The line was fitted to shifts from −1.47 to +2.45 mm/s, so one outside that range may be further off."], "caution": "The crystal's structure or ground state is in some doubt; see the notes after the results.", "structure": {"cell": {"a": 9.295, "c": 9.611}, "sites": [["Ba", "4a", 0, 0, 0], ["Sr", "8d", 0.3565, 0.25, 0.125], ["Au", "16e", 0.0893, 0.1462, 0.3099]], "relaxed_in": "r²SCAN", "starting_structure": "a calculated one from the Alexandria database"}, "values": {"sites": {"Au": {"isomer_shift_mm_per_s": null, "quadrupole_splitting_mm_per_s": -1.16, "Vzz_1e21_V_per_m2": -10.5, "asymmetry": 0.47, "Vzz_axis": "at 87° to its shortest bond (to Sr)"}}}, "ground_state": {"method": "r²SCAN", "program": "dft", "energy_above_hull_meV_per_atom": 70, "magnetic_order": "none"}, "notes_on_the_results": {"notes": ["The parameters are for atoms at rest. Velocities are for the γ ray of 77.3 keV. The splitting has the sign of eQVzz, for the ground level's tabulated quadrupole moment Q of +547 mb (Stone, IAEA, INDC(NDS)-0833, 2021).", "At Au the isomer shift comes out as +7.67 mm/s.", "By Löwdin's projections in the DFT code, Au's d orbitals hold 9.74 electrons, and dxy + dx²−y² − (dxz + dyz)/2 − dz² is 0.00, with z along the axis of Vzz. These counts move charge from anions to cations, so they compare only between sites with like neighbours, and to about 0.03 electron. A positive imbalance makes Vzz more positive, but uneven p orbitals, which aren't counted, often outweigh it.", "The isomer shift is against a source in Pt, from the density at the nucleus by a straight line that is fitted to the measured shifts of 12 sites. It misses those by nearly a fifth of their range, so the shift isn't given as a value.", "The remaining notes are on the crystal's structure and ground state.", "The crystal lies 70 meV per atom above another structure of this formula, one built by analogy with a form of BaSr₂Ag₄, in space group Immm."]}, "run_times": {"this_property": ["r²SCAN single point with electric field gradients (14 atoms, 8×8×8 k-mesh): 81 s on 4 vCPUs (Intel Xeon).", "r²SCAN single point with electric field gradients on a coarser k-mesh as a check (14 atoms, 6×6×6 k-mesh): 74 s on 4 vCPUs (Intel Xeon).", "r²SCAN single point (14 atoms, 6×6×6 k-mesh): 3.0 min on 4 vCPUs (Intel Xeon).", "Together these used 22 vCPU-minutes."]}}